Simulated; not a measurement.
{"formula": "La3MnAlS7", "space_group": "P6_3", "property": "magnetic ordering temperature, exchange couplings and magnons", "method": {"name": "r²SCAN linear response, with a classical Monte Carlo", "program": "The DFT code and UppASD 6.0.2"}, "notes": ["These values belong to the calculated collinear order, which may well not be the real one, and another order would have others.", "The spins are turned slightly, with all the electrons free to relax, and the energy is mapped on E = −Σ J e·e over pairs of unit vectors, so a positive J favours parallel spins.", "The magnons are from linear spin-wave theory without anisotropy.", "The Curie–Weiss temperature is much rougher than an ordering temperature, and can have the wrong sign where couplings compete.", "A coupling's neighbours are the number of such pairs that an atom of its first site has, on average.", "With the same couplings, quantum spins S would have mean-field and Curie–Weiss temperatures (S + 1)/S times as large as these classical ones.", "The remaining notes are on the crystal's structure and ground state.", "r²SCAN can choose the wrong magnetic order, or give one to a crystal that really has none."], "caution": "Some of these results are doubtful; see the notes after them.", "values": {"neel_temperature_K": null, "mean_field_temperature_K": 363, "curie_weiss_temperature_K": -369, "model_keeps_the_order": true, "magnon_bandwidth_meV": 38, "fastest_magnon_speed_km_per_s": 18, "slowest_magnon_speed_km_per_s": 1.2, "mean_spins_with_what_they_induce_μB": {"Mn": 4.93}, "chief_couplings": [{"pair": "Mn–Mn", "distance_Å": 3.03, "neighbours": 2, "spins": "opposed", "J_meV": -47.0}, {"pair": "Mn–Mn", "distance_Å": 6.06, "neighbours": 2, "spins": "parallel", "J_meV": -0.33}, {"pair": "Mn–Mn", "distance_Å": 9.09, "neighbours": 2, "spins": "opposed", "J_meV": -0.27}]}, "structure": {"cell": {"a": 10.261, "c": 6.063}, "sites": [["La", "6c", 0.1379, 0.3749, 0], ["Mn", "2a", 0, 0, 0.2812], ["Al", "2b", "1/3", "2/3", 0.4196], ["S", "2b", "1/3", "2/3", 0.785], ["S", "6c", 0.087, 0.2332, 0.5392], ["S", "6c", 0.1033, 0.5843, 0.2739]], "relaxed_in": "r²SCAN", "starting_structure": "a calculated one from the Materials Project"}, "ground_state": {"method": "r²SCAN", "program": "dft", "energy_above_hull_meV_per_atom": 0, "magnetic_order": "antiferromagnetic"}, "notes_on_the_results": {"notes": ["In this calculation it is an insulator.", "All of one atom's couplings add up to: Mn +93.9 meV. In such a sum each counts as positive where it favours this order. The model fades them out between 7 and 14 Å, and each sum is of the faded ones, though the chief couplings are given whole. In the model, parallel spins lie 95 meV per spin above this order, with the structure held.", "In the model this order is stable against every small turn, so no spiral, canting or other order lies lower.", "In a classical Monte Carlo (UppASD) it orders at 18 K, against 363 K in mean field. Its couplings of over a twentieth of the strongest join the spins only into chains. The Monte Carlo's figure then rests on what little holds the order together, and on the shape of the sample that was simulated, so it isn't given as a value. Whether and where the real crystal orders would also depend on quantum fluctuations and on the anisotropy, which is left out.", "The response is on a k-mesh of 36 points, with a smearing of 0.05 eV.", "For Cr, Mn, Fe and Ni, r²SCAN's couplings are usually too strong (judging by Alaei et al., arXiv:2504.15764). Classical spins order too low, which partly hides that in the temperature.", "The remaining notes are on the crystal's structure and ground state.", "Without a U, the gap in r²SCAN of a compound with moments on an open d shell can be several times too narrow."]}, "run_times": {"this_property": ["r²SCAN single point (24 atoms, 36 k-points, spin-polarised, light settings): 20 s on 16 vCPUs (AMD EPYC).", "r²SCAN single point with exchange couplings (24 atoms, 36 k-points, spin-polarised): 5.2 min on 16 vCPUs (Intel Xeon).", "UppASD, classical Heisenberg Monte Carlo temperature scan with the model's ground state and spin waves (2 spins and 50 couplings per cell, supercells of some thousands of spins): 2.6 min on 2 vCPUs (AMD EPYC).", "Together these used 93 vCPU-minutes."]}}